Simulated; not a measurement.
{"material": "amorphous InGaZnO₄", "defect": "As in place of In", "method": "These results are calculated by density functional theory, in the hybrid HSE06 unless a key names another functional. The film is modelled by 6 periodic cells, with no surface, which were chosen from 8 for a low energy and a wide gap. First the learned potential PET-MAD-S 1.6 quenched them from the melt at about 60 K/ps, with springs to keep hot anions from pairing. r²SCAN then aged each by keeping whichever of over 100 local disturbances lowered it, and r²SCAN+rVV10 relaxed it to zero stress. Plain r²SCAN then relaxed its atoms once more. Each site is a random In atom of a cell. The film only relaxes about the defect, and isn't melted or annealed with it, so an impurity that was there during growth may be bonded otherwise. Our plane-wave PAW DFT code relaxed each charge at fixed volume and spin, first in r²SCAN (500 eV) from distorted starts and from the neighbouring charges' structures, and then in HSE06 (450 eV) from the best of those, at the k-point (¼, ¼, ¼), with Γ too for the band edges. Spin–orbit coupling and zero-point motion are left out. Charged cells have Kumagai and Oba's correction, and vertical levels that of Gake et al., both in our own code, with the film's dielectric constants from perturbation theory in r²SCAN, at Γ in one to three of its cells.", "known_error": "In our tests, mostly on vacancies, H and main-group guests in oxides and nitrides, a site's thermodynamic level in HSE06 moved by 0.05 eV in VASP at the same structures (root mean square), by 0.2 in a cell four times as large, and by 0.2 with 60% more starts, which moved a mean of six sites by 0.1. Most hardly moved, and a few by 1 eV or more. Those starts moved HSE06's vertical levels by 0.4 eV, and formation energies in both HSE06 and r²SCAN by 0.2, apart from two sites in Si₃N₄. Where we compared them, HSE06's gaps of such cells lay from about 1.5 eV under measured ones (SiO₂ and AlN) to about 1 over (Nb₂O₅), so whether a level near an edge is in a real film's gap isn't settled.", "check_against_measurements": "In HSE06, eleven vertical levels in amorphous oxides were 0.9 eV from measured absorption, photoemission and detrapping energies (root mean square), which misses our bar of 0.6, though an absorption also has the attraction that these leave out. The error in a change was 1.2 eV, against 2.1 for predicting none. HSE06's thermodynamic levels in two silicate glasses failed against redox potentials in melts: under 80% of pairs were in order, and changes were worse than predicting none. A melt compensates each charge and these cells don't, and the errors follow the defect's charge, by about 1 eV for each unit.", "definitions": "A level is the Fermi level at which two relaxed charges are equal in energy, whatever barrier lies between them. A vertical level keeps the atoms of its first charge, and has no attraction between electron and hole. Each method's edges are its own highest filled and lowest empty levels of the same cell with nothing added. They can be tail states, and they and the film's own traps can lie on the miscoordinated atoms that a fast quench leaves. U is the level at which a charge gains an electron less that at which it loses one. It is given only at sites where every carrier is on or beside the defect, and the spin on the As changes in both steps with no bond between anions made or broken, so its mean needn't be the difference of the mean levels. A carrier counts as spread if under about half of it lies in a sphere of 15 atoms' volume. So small a cell can't hold a shallow, hydrogen-like state. A state with no unpaired electron is spin-restricted. Each method has its own state of each charge, which is the lowest that it found, except that one with a spread carrier has to be 0.7 eV lower to count, and one with a carrier trapped elsewhere 0.5 eV. Charges that weren't tried can be lower, as the film itself can trap further carriers. A bond is any contact within 0.45 Å of the covalent radii's sum that no third atom bridges at over 80°. Formation energies have the Fermi level at the method's own valence edge, and exchange atoms with black As and tetragonal In. They leave out what the glass itself gained, where undoing the defect shows a gain. If the As held all the change, its formal valence would be the charge plus 3. An atom's spin or share is that in its Voronoi cell.", "charges_tried": ["+2", "+1", "0", "−1"], "site": "3 of 6", "place_angstrom": [4.68, 3.79, 7.03], "bonds_of_the_In_that_was_there_in_r2scan": "O at 2.12, O at 2.17, O at 2.18, O at 2.20, O at 2.21, O at 2.21 Å", "the_host_cells_atoms_by_number_of_bonds_in_r2scan": {"Ga": {"4": 9, "5": 6}, "In": {"5": 5, "6": 10}, "O": {"3": 24, "4": 36}, "Zn": {"4": 10, "5": 5}}, "structure_before_relaxing_made_from_the_r2scan_host": {"lattice_angstrom": [[11.193, -0.262, -0.136], [-0.263, 10.803, -0.078], [-0.131, -0.079, 10.673]], "positions_angstrom": {"Ga1": [0.13, 7.38, 0.63], "Ga2": [2.57, 9.74, 6.59], "Ga3": [3.86, 1.04, 4.49], "Ga4": [5.54, 6.13, 0.78], "Ga5": [6.96, 1.76, 7.5], "Ga6": [9.32, 9.32, 11.38], "Ga7": [7.17, 3.53, 2.09], "Ga8": [4.3, 9.15, 3.38], "Ga9": [9.48, 0.46, 6.67], "Ga10": [1.56, 3.1, 3.45], "Ga11": [9.74, 8.74, 3.86], "Ga12": [3.21, 8.13, 0.65], "Ga13": [6.94, 7.1, 3.56], "Ga14": [5.36, 2.3, 10.32], "Ga15": [8.97, 8.47, 6.85], "In16": [2.09, 1.77, 6.79], "In17": [7.76, 2.2, 4.61], "In18": [1.55, 6.71, 3.29], "In19": [4.29, 6.9, 5.77], "In20": [10.52, 3.91, 1.05], "In21": [4.56, 4.21, 3.6], "In22": [0.8, 10.43, 9.0], "In23": [10.08, 5.67, 8.34], "In24": [3.47, 1.12, 1.37], "In25": [7.38, 5.16, 6.05], "In26": [1.71, 4.87, 6.41], "In27": [4.36, 10.01, 8.98], "In28": [6.05, 9.75, 5.97], "In29": [10.47, 2.58, 8.89], "O30": [6.67, 5.79, 10.16], "O31": [5.87, 8.57, 9.52], "O32": [6.16, 5.68, 4.44], "O33": [0.9, 1.2, 2.87], "O34": [2.98, 0.22, 8.07], "O35": [9.38, 7.53, 10.98], "O36": [10.04, 7.03, 6.79], "O37": [8.85, 4.21, 4.88], "O38": [2.71, 8.86, 9.72], "O39": [5.22, -0.16, 4.45], "O40": [5.42, 5.82, 7.2], "O41": [2.51, 4.77, 2.8], "O42": [8.6, 4.72, 1.95], "O43": [3.66, 4.84, 5.39], "O44": [9.15, 9.92, 8.02], "O45": [8.77, 7.16, 3.83], "O46": [5.62, 4.69, 1.85], "O47": [3.22, 7.77, 4.12], "O48": [0.42, 6.83, 9.6], "O49": [-0.2, 3.56, 3.12], "O50": [3.35, 2.34, 3.22], "O51": [8.77, 1.85, 7.92], "O52": [-0.13, 6.12, 1.99], "O53": [9.45, 4.27, 9.84], "O54": [0.45, 5.91, 4.91], "O55": [8.03, 5.49, 7.95], "O56": [7.86, 10.2, 0.2], "O57": [9.86, 1.55, 5.19], "O58": [4.2, 8.91, 6.79], "O59": [9.37, 9.59, 5.44], "O60": [5.9, 2.95, 8.68], "O61": [3.92, 3.08, 0.32], "O62": [7.15, 2.77, 0.35], "O63": [11.04, 4.04, 7.35], "O64": [5.83, 8.32, 4.36], "O65": [7.58, 0.6, 5.98], "O66": [0.3, 1.29, 7.91], "O67": [6.65, 3.17, 6.26], "O68": [9.58, 9.92, 2.47], "O69": [3.78, 6.37, 0.36], "O70": [10.19, 1.86, 0.18], "O71": [6.25, 0.13, 8.1], "O72": [2.97, 10.47, 2.74], "O73": [1.63, 8.0, 1.54], "O74": [8.46, 1.89, 2.61], "O75": [1.28, 3.08, 5.32], "O76": [-0.26, 9.97, 10.75], "O77": [1.03, 9.05, 7.35], "O78": [1.89, 1.07, 10.51], "O79": [2.33, 6.77, 6.89], "O80": [4.07, 2.02, 6.03], "O81": [2.71, 3.54, 7.93], "O82": [0.37, 8.59, 4.12], "O83": [4.63, 8.82, 1.57], "O84": [7.16, 8.22, 7.02], "O85": [6.14, 2.79, 3.45], "O86": [6.78, 7.31, 1.72], "O87": [5.08, 0.62, 0.07], "O88": [1.14, 3.99, 0.0], "O89": [2.34, 0.1, 5.33], "Zn90": [9.83, 5.36, 3.58], "Zn91": [2.28, 2.82, 9.67], "Zn92": [7.39, 9.79, 8.87], "Zn93": [10.49, 3.36, 5.53], "Zn94": [0.44, 1.03, 1.0], "Zn95": [2.74, 4.76, 0.84], "Zn96": [8.29, 6.26, 0.84], "Zn97": [6.44, 6.92, 8.48], "Zn98": [6.34, 9.05, 0.74], "Zn99": [7.48, 4.16, 9.4], "Zn100": [1.2, 10.24, 3.52], "Zn101": [8.39, 1.27, 0.77], "Zn102": [10.22, 1.29, 3.25], "Zn103": [0.48, 7.66, 5.94], "Zn104": [1.86, 7.53, 8.55], "As105": [4.68, 3.79, 7.03]}}, "gap_in_hse06_ev": 2.7, "gap_in_r2scan_ev": 1.5, "levels": [{"charges": "+2/+1", "above_valence_edge_in_hse06_ev": 2.7, "below_conduction_edge_in_hse06_ev": 0.0, "above_valence_edge_in_r2scan_ev": 1.57, "notes_on_hse06": ["Here it lies above the conduction edge, so charge +1 is at best metastable."]}, {"charges": "+1/0", "above_valence_edge_in_hse06_ev": 1.58, "below_conduction_edge_in_hse06_ev": 1.12, "above_valence_edge_in_r2scan_ev": 0.81}, {"charges": "0/−1", "above_valence_edge_in_hse06_ev": null, "below_conduction_edge_in_hse06_ev": null, "notes_on_hse06": ["Here there is no value, as a carrier is spread over the cell at charge −1."]}, {"charges": "+2/0", "above_valence_edge_in_hse06_ev": 2.14, "below_conduction_edge_in_hse06_ev": 0.56, "above_valence_edge_in_r2scan_ev": 1.19}], "vertical_levels": [{"from_charge": "+1", "to_charge": "+2", "above_valence_edge_in_hse06_ev": 0.5, "below_conduction_edge_in_hse06_ev": 2.2}, {"from_charge": "+1", "to_charge": "0", "above_valence_edge_in_hse06_ev": 2.7, "below_conduction_edge_in_hse06_ev": 0.0, "notes_on_hse06": ["Here it lies within the conduction band."]}, {"from_charge": "0", "to_charge": "+1", "above_valence_edge_in_hse06_ev": 0.51, "below_conduction_edge_in_hse06_ev": 2.19}], "u_by_charge_in_hse06_ev": {"+1": -1.12}, "states_in_hse06": [{"charge": "+2", "unpaired_electrons": 0, "lowest_of_the_charges_tried_at_fermi_levels": "below 2.14 eV", "formation_energy_in_r2scan_ev": -0.16, "correction_included_in_hse06_ev": 0.38, "bonds_of_the_added_As": "O at 1.83, O at 1.83, O at 1.84, O at 1.86, O at 1.88, O at 1.95 Å", "unpaired_electrons_tried_in_either_method": [0], "starts": {"HSE06": 1, "r²SCAN": 10}, "largest_force_ev_per_angstrom": 0.01, "relaxed_positions_of_atoms_that_moved_over_0.15_angstrom": {"Ga2": [2.84, 9.81, 6.49], "Ga3": [3.72, 1.04, 4.58], "Ga5": [6.77, 1.75, 7.36], "Ga9": [9.1, 0.37, 6.42], "Ga13": [6.92, 7.31, 3.6], "Ga14": [5.27, 2.32, 10.17], "In17": [7.74, 2.28, 4.48], "In19": [4.24, 6.75, 5.94], "In22": [1.11, 10.37, 9.07], "In24": [3.66, 1.12, 1.46], "In28": [6.02, 9.6, 6.07], "In29": [10.29, 2.51, 8.8], "O32": [6.02, 6.06, 4.65], "O34": [3.19, 0.22, 8.04], "O39": [4.54, -0.49, 5.22], "O40": [5.23, 5.38, 7.38], "O43": [3.83, 4.59, 5.5], "O44": [8.95, 9.96, 7.81], "O47": [3.34, 7.62, 4.16], "O51": [8.62, 1.86, 7.72], "O57": [9.75, 1.5, 5.1], "O58": [4.27, 8.62, 7.02], "O59": [9.08, 9.52, 5.31], "O60": [5.55, 2.83, 8.4], "O62": [7.09, 2.86, 0.13], "O64": [6.07, 8.86, 4.06], "O65": [7.28, 0.69, 5.79], "O66": [0.77, 1.61, 8.44], "O67": [6.32, 3.33, 6.19], "O72": [3.1, 10.57, 2.95], "O76": [-0.31, 10.07, 10.56], "O77": [1.26, 9.09, 7.3], "O78": [2.08, 0.87, 10.71], "O80": [4.16, 2.11, 6.15], "O81": [3.03, 3.66, 7.81], "O84": [7.1, 7.91, 6.86], "O88": [1.22, 3.96, 0.14], "O89": [2.14, 0.3, 5.44], "Zn91": [2.14, 2.65, 9.78], "Zn96": [8.31, 6.36, 0.98], "Zn99": [7.58, 4.25, 9.51]}}, {"charge": "+1", "unpaired_electrons": 1, "carriers": "on or beside the defect", "formation_energy_in_r2scan_ev": 1.41, "correction_included_in_hse06_ev": 0.09, "bonds_of_the_added_As": "O at 1.79, O at 1.81, O at 1.87, O at 2.17, O at 2.27 Å", "atoms_with_most_spin": [{"atom": "As105", "spin": 0.31}, {"atom": "O81", "spin": 0.18, "from_the_added_atom_angstrom": 2.2, "bonds": "Zn at 1.97, In at 2.17, As at 2.17, In at 2.22 Å"}, {"atom": "O40", "spin": 0.14, "from_the_added_atom_angstrom": 2.3, "bonds": "Zn at 2.00, In at 2.09, As at 2.27, In at 2.27 Å"}], "unpaired_electrons_tried_in_either_method": [1], "starts": {"HSE06": 1, "r²SCAN": 12}, "largest_force_ev_per_angstrom": 0.024, "relaxed_positions_of_atoms_that_moved_over_0.15_angstrom": {"Ga9": [9.3, 0.42, 6.58], "O32": [6.01, 5.86, 4.47], "O39": [5.06, -0.15, 4.63], "O43": [3.78, 4.6, 5.51], "O44": [8.99, 9.93, 7.92], "O59": [9.22, 9.56, 5.38], "O64": [6.03, 8.6, 4.14], "O65": [7.44, 0.69, 5.92], "O67": [6.3, 3.25, 6.23], "O84": [7.08, 8.08, 6.9], "As105": [4.58, 3.65, 6.83]}}, {"charge": "0", "unpaired_electrons": 0, "carriers": "on or beside the defect", "lowest_of_the_charges_tried_at_fermi_levels": "above 2.14 eV", "formation_energy_in_r2scan_ev": 2.22, "bonds_of_the_added_As": "O at 1.80, O at 1.86, O at 1.93 Å", "unpaired_electrons_tried_in_either_method": [0, 2], "starts": {"HSE06": 1, "r²SCAN": 17}, "largest_force_ev_per_angstrom": 0.022, "relaxed_positions_of_atoms_that_moved_over_0.15_angstrom": {"In16": [1.92, 1.73, 6.78], "In25": [7.22, 5.16, 6.05], "O40": [5.5, 5.98, 7.09], "O43": [3.81, 4.61, 5.49], "O60": [6.1, 2.84, 8.77], "O64": [5.92, 8.44, 4.29], "O67": [6.37, 3.17, 6.22], "O81": [2.4, 3.41, 7.92], "O88": [1.2, 3.99, 0.15], "As105": [4.58, 3.57, 6.83]}}, {"charge": "−1", "unpaired_electrons": 1, "carriers": "some spread over the cell", "bonds_of_the_added_As": "O at 1.80, O at 1.86, O at 1.92 Å", "atoms_with_most_spin": [{"atom": "In29", "spin": 0.04, "from_the_added_atom_angstrom": 5.8, "bonds": "O at 2.06, O at 2.15, O at 2.19, O at 2.20, O at 2.20 Å"}], "unpaired_electrons_tried_in_either_method": [1], "starts": {"HSE06": 2, "r²SCAN": 16}, "largest_force_ev_per_angstrom": 0.036, "relaxed_positions_of_atoms_that_moved_over_0.15_angstrom": {"In16": [1.92, 1.73, 6.79], "In25": [7.22, 5.17, 6.05], "O40": [5.49, 5.96, 7.11], "O43": [3.81, 4.61, 5.5], "O60": [6.12, 2.84, 8.77], "O64": [5.98, 8.51, 4.23], "O66": [0.16, 1.2, 7.87], "O67": [6.36, 3.18, 6.23], "O81": [2.38, 3.41, 7.93], "O88": [1.2, 3.99, 0.18], "As105": [4.59, 3.57, 6.84]}}]}